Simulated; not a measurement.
{"material": "TiSnSb", "space_group": "Fddd (70)", "method": "Plane-wave PAW DFT in our DFT code, on a perfect, fully ordered crystal, which may really be disordered, or stable only at another pressure or temperature. The main method, r²SCAN, relaxed it at 0 K within its space group, and searched its primitive cell for a lower electronic or magnetic state. Its Fermi surface is in r²SCAN, PBEsol, LAK (the meta-GGA of Lebeda, Aschebrock and Kümmel), HSE06 and r²SCAN with spin–orbit coupling, all from that structure and any moments, with no further search. Spin–orbit coupling is left out unless it's named. The interpolated bands were cut into sheets at a row of energies, for a thermal mean at 295 K, and Chambers's formula was summed over the electrons' semiclassical orbits on them, without magnetic breakdown. Except in any section on phonons, the scattering isn't calculated. Every state is assumed to have either the same mean free path λ or the same relaxation time, whose size then cancels from the weak-field Hall coefficient. In r²SCAN, PBEsol, LAK and r²SCAN with spin–orbit coupling the sheets are the program's coarser ones, since the run with the usual ones failed. The Hall tensors for assumed scattering in r²SCAN, PBEsol, LAK and r²SCAN with spin–orbit coupling, at 295 K, and any bands' parts of them, come instead from further runs, in which our own code summed the weak-field limit of Chambers's formula over the sheets' triangles, with no orbits. Those sheets were cut at the usual accuracy, though in PBEsol, LAK and r²SCAN with spin–orbit coupling without the program's optional refinement.", "definitions": "The Hall tensor R is that of E = (R B) × J, and is negative for electrons. Its mean is a third of its trace. The Hall density is 1/|eR|, from that mean, and counts the carriers only for a single round pocket. ρλ is the resistivity times an equal path, and its mean is that of the mean conductivity. The Hall mobility is the size of the mean R over the mean resistivity, so in an anisotropic metal it mixes directions. It's left out where the anisotropy is extreme, or puts it above the mobility for every choice of axes. The ballistic conductance is per area of the named plane. x lies along a, y in the plane of a and b, and z at right angles to both.", "tests": "Our tests, as shares of a Hall tensor's largest component (or of 0.5e-10 m³/C, if that is more), for assumed scattering: in the main method, finer meshes and sheets moved about 4,000 metals' tensors at 0 K by a median 0.3%, about one in 100 by over 10%, and the worst by 56%. Our own sum over the triangles stands in for the orbits where the usual sheets failed, where ρλ differs over tenfold between directions, or where the tensors at 0 and 295 K lie very far apart. In PBEsol, VASP with BoltzTraP2 repeated 131 cells of up to 8 atoms within a median 2.5% for equal paths and 5% for equal times, though a tenth were over about 20% off, and the worst 73%. The finer settings moved the mean transverse magnetoresistance at 100 T nm by a median 0.3% of itself and up to 20%, where it's over 0.001%. HSE06's k-mesh is twice as coarse as the others', and neither it nor the phonons' meshes were tested.", "lab_check": "Our Hall coefficients missed their lab check, which was fixed beforehand for equal paths. In 15 nonmagnetic compounds at room temperature, two of them silicides and none an aluminide, the main method's differed from the measured ones by a median 59%, with one sign wrong, and 5 of 14 elements' signs were wrong too. For equal times the compounds' differed by 57%, with no sign wrong. With the phonons' own scattering they differed by 39%, with no sign wrong, in the 14 that gave a value. Most of the measurements are of films or were read off figures, and three doubtful ones were left out. Other studies of three of our worst misses, which we looked for only afterwards, differ from those used by up to tenfold and lie nearer to ours, so these figures may overstate our errors up to twofold.", "doubts": ["Some of these results are doubtful; see the notes after them."], "with_the_phonons'_scattering": "Its phonons weren't calculated, so its stability is unchecked too.", "Hall_coefficient_at_295_K_for_assumed_scattering_1e-10_m3_C": {"r²SCAN": {"equal_mean_free_paths": {"field along a": 5.02, "field along b": -1.77, "field along c": 2.5, "mean": 1.92}, "equal_relaxation_times": {"field along a": -0.853, "field along b": -8.42, "field along c": -3.07, "mean": -4.11}}, "PBEsol": {"equal_mean_free_paths": {"field along a": 3.86, "field along b": -2.92, "field along c": 2.39, "mean": 1.11}, "equal_relaxation_times": {"field along a": -1.63, "field along b": -9.19, "field along c": -3.18, "mean": -4.67}}, "LAK": {"equal_mean_free_paths": {"field along a": 4.98, "field along b": -1.08, "field along c": 2.81, "mean": 2.24}, "equal_relaxation_times": {"field along a": -0.609, "field along b": -7.93, "field along c": -2.77, "mean": -3.77}}, "HSE06": {"equal_mean_free_paths": {"field along a": 6.27, "field along b": -1.05, "field along c": 1.76, "mean": 2.33}, "equal_relaxation_times": {"field along a": 0.093, "field along b": -7.05, "field along c": -3.1, "mean": -3.35}}, "r²SCAN with spin–orbit coupling": {"equal_mean_free_paths": {"field along a": 5.07, "field along b": -2.34, "field along c": 1.8, "mean": 1.51}, "equal_relaxation_times": {"field along a": -1.41, "field along b": -9.1, "field along c": -3.54, "mean": -4.68}}}, "its_mean_for_equal_paths": {"sign": "All 5 methods with a value have it positive, though they share that assumption.", "range_across_methods_1e-10_m3_C": 1.22, "as_percent_of_their_mean_size": 67.0, "equal_times_give_the_opposite_sign_in": ["r²SCAN", "PBEsol", "LAK", "HSE06", "r²SCAN with spin–orbit coupling"]}, "by_band_in_r²SCAN_for_equal_paths": {"about": "The bands near the Fermi level, upwards in energy, but for those with next to no part. Two that a screw axis sticks together on a face of the zone count as one.", "bands": [{"percent_of_the_conductivity": 0.6, "part_of_the_mean_Hall_coefficient_1e-10_m3_C": 0.402}, {"percent_of_the_conductivity": 17.2, "part_of_the_mean_Hall_coefficient_1e-10_m3_C": 4.56}, {"percent_of_the_conductivity": 41.8, "part_of_the_mean_Hall_coefficient_1e-10_m3_C": -0.561}, {"percent_of_the_conductivity": 23.6, "part_of_the_mean_Hall_coefficient_1e-10_m3_C": -1.03}, {"percent_of_the_conductivity": 16.8, "part_of_the_mean_Hall_coefficient_1e-10_m3_C": -1.46}]}, "magnetoresistance": {"about": "The rise of the resistivity in a field, in % and to no finer than 0.001, for equal paths. It depends only on the field times the path. A mean is over fields and currents along x, y and z. These values have no lab check.", "transverse_mean": {"r²SCAN": {"100 T nm": 2.1, "1000 T nm": 50.0}, "PBEsol": {"100 T nm": 2.3, "1000 T nm": 50.0}, "LAK": {"100 T nm": 2.2, "1000 T nm": 53.0}, "HSE06": {"100 T nm": 2.0, "1000 T nm": 54.0}, "r²SCAN with spin–orbit coupling": {"100 T nm": 1.8, "1000 T nm": 48.0}}, "longitudinal_mean": {"r²SCAN": {"100 T nm": 0.93, "1000 T nm": 18.0}, "PBEsol": {"100 T nm": 1.0, "1000 T nm": 19.0}, "LAK": {"100 T nm": 0.95, "1000 T nm": 18.0}, "HSE06": {"100 T nm": 0.86, "1000 T nm": 15.0}, "r²SCAN with spin–orbit coupling": {"100 T nm": 0.75, "1000 T nm": 17.0}}, "in_r²SCAN_at_100_T_nm": {"field along x": {"current along x": 0.9, "current along y": 2.0, "current along z": 3.0}, "field along y": {"current along x": 1.3, "current along y": 0.75, "current along z": 2.9}, "field along z": {"current along x": 1.6, "current along y": 1.7, "current along z": 1.1}}}, "Fermi_surface": {"r²SCAN": {"rho_lambda_1e-16_ohm_m2": {"along a": 20.0, "along b": 18.3, "along c": 27.0, "mean": 21.2}, "mean_speed_1e5_m_s": 4.68, "ballistic_conductance_1e15_S_m2": {"(001)": 0.285, "(100)": 0.36, "(010)": 0.376, "(110)": 0.372, "(101)": 0.358, "(011)": 0.367, "(111)": 0.369}}, "PBEsol": {"rho_lambda_1e-16_ohm_m2": {"along a": 19.3, "along b": 17.7, "along c": 27.6, "mean": 20.7}, "mean_speed_1e5_m_s": 4.22, "ballistic_conductance_1e15_S_m2": {"(001)": 0.282, "(100)": 0.373, "(010)": 0.388, "(110)": 0.382, "(101)": 0.368, "(011)": 0.377, "(111)": 0.379}}, "LAK": {"rho_lambda_1e-16_ohm_m2": {"along a": 19.6, "along b": 18.4, "along c": 26.2, "mean": 20.9}, "mean_speed_1e5_m_s": 4.81, "ballistic_conductance_1e15_S_m2": {"(001)": 0.292, "(100)": 0.365, "(010)": 0.376, "(110)": 0.377, "(101)": 0.363, "(011)": 0.369, "(111)": 0.374}}, "HSE06": {"rho_lambda_1e-16_ohm_m2": {"along a": 20.1, "along b": 18.5, "along c": 28.4, "mean": 21.6}, "mean_speed_1e5_m_s": 5.71, "ballistic_conductance_1e15_S_m2": {"(001)": 0.276, "(100)": 0.356, "(010)": 0.375, "(110)": 0.367, "(101)": 0.353, "(011)": 0.361, "(111)": 0.363}}, "r²SCAN with spin–orbit coupling": {"rho_lambda_1e-16_ohm_m2": {"along a": 20.3, "along b": 18.8, "along c": 28.4, "mean": 21.8}, "mean_speed_1e5_m_s": 4.58, "ballistic_conductance_1e15_S_m2": {"(001)": 0.273, "(100)": 0.352, "(010)": 0.366, "(110)": 0.364, "(101)": 0.35, "(011)": 0.356, "(111)": 0.361}}}, "at_0_K": {"Hall_coefficient_1e-10_m3_C": {"r²SCAN": {"equal_mean_free_paths": {"field along a": 7.38, "field along b": -0.235, "field along c": 3.6, "mean": 3.58}, "equal_relaxation_times": {"field along a": -0.143, "field along b": -8.02, "field along c": -2.8, "mean": -3.66}}}, "largest_change_of_a_component_with_finer_meshes_and_sheets_in_r²SCAN": {"equal_mean_free_paths": {"1e-10_m3_C": 0.019, "percent_of_the_largest_component": 0.3}, "equal_relaxation_times": {"1e-10_m3_C": 0.009, "percent_of_the_largest_component": 0.1}}}, "copper_calculated_likewise": {"Hall_coefficient_at_295_K_1e-10_m3_C": {"with_the_phonons'_scattering": {"r²SCAN": -0.399, "PBEsol": -0.389, "RPBE": -0.477}, "equal_mean_free_paths": {"r²SCAN": -0.357, "PBEsol": -0.358, "LAK": -0.35, "HSE06": -0.375}, "equal_relaxation_times": {"r²SCAN": -0.452, "PBEsol": -0.453, "LAK": -0.444, "HSE06": -0.472}}, "transverse_magnetoresistance_at_100_T_nm_percent": {"r²SCAN": 0.027, "PBEsol": 0.027, "LAK": 0.027, "HSE06": 0.028}}, "structure_in_r²SCAN": {"conventional_cell": {"lengths_A": [5.4797, 9.7934, 19.5171], "angles_deg": [90.0, 90.0, 90.0]}, "primitive_vectors_A": [[0.0, 4.8967, 9.7586], [2.7399, 0.0, 9.7586], [2.7399, 4.8967, 0.0]], "fractional_sites": [["Ti", 0.8764, 0.8764, 0.6236], ["Ti", 0.6236, 0.6236, 0.8764], ["Ti", 0.3736, 0.3736, 0.6264], ["Ti", 0.6264, 0.6264, 0.3736], ["Sn", 0.9168, 0.5832, 0.9168], ["Sn", 0.5832, 0.9168, 0.5832], ["Sn", 0.3332, 0.6668, 0.3332], ["Sn", 0.6668, 0.3332, 0.6668], ["Sb", 0.173, 0.173, 0.327], ["Sb", 0.327, 0.327, 0.173], ["Sb", 0.077, 0.077, 0.923], ["Sb", 0.923, 0.923, 0.077]]}, "notes_on_the_results": {"doubts": ["In HSE06 the program warned of a possible lower state, with a gap or unpaired spins, though true metals can get that warning too. None was searched for.", "The mean Hall coefficient's sign depends on the scattering: r²SCAN's for equal paths is the opposite of that for equal times, and so may be wrong.", "In r²SCAN its bands' parts of the mean Hall coefficient for equal paths nearly cancel, so unequal scattering could change even its sign."]}, "run_times": ["r²SCAN relaxation of the crystal, with a search for lower electronic states, in our DFT code (12 atoms): 913 s on 32 vCPUs (Intel Xeon).", "r²SCAN Fermi sheets at 295 K, with their orbits in a magnetic field, in our DFT code, in which at least one calculation stopped for want of memory: 222 s on 16 vCPUs (AMD EPYC).", "r²SCAN Fermi sheets at 295 K, with their orbits in a magnetic field, in our DFT code (12 atoms): 183 s on 16 vCPUs (Intel Xeon).", "r²SCAN Fermi sheets at 0 K, with their orbits in a magnetic field, in our DFT code, 2 runs (12 atoms): 122 to 130 s each on 16 vCPUs (AMD EPYC, Intel Xeon).", "PBEsol Fermi sheets at 295 K, with their orbits in a magnetic field, in our DFT code, in which at least one calculation stopped for want of memory: 160 s on 16 vCPUs (AMD EPYC).", "PBEsol Fermi sheets at 295 K, with their orbits in a magnetic field, in our DFT code (12 atoms): 51 s on 16 vCPUs (Intel Xeon).", "LAK Fermi sheets at 295 K, with their orbits in a magnetic field, in our DFT code, in which at least one calculation stopped for want of memory: 249 s on 16 vCPUs (Intel Xeon).", "LAK Fermi sheets at 295 K, with their orbits in a magnetic field, in our DFT code (12 atoms): 62 s on 16 vCPUs (AMD EPYC).", "HSE06 Fermi sheets at 295 K, with their orbits in a magnetic field, in our DFT code (12 atoms): 1,446 s on 16 vCPUs (Intel Xeon).", "r²SCAN with spin–orbit coupling Fermi sheets at 295 K, with their orbits in a magnetic field, in our DFT code, in which at least one calculation stopped for want of memory: 1,005 s on 16 vCPUs (Intel Xeon).", "r²SCAN with spin–orbit coupling Fermi sheets at 295 K, with their orbits in a magnetic field, in our DFT code (12 atoms): 182 s on 16 vCPUs (Intel Xeon).", "r²SCAN Fermi sheets at 295 K, for the sum over their triangles, in our DFT code (12 atoms): 386 s on 16 vCPUs (Intel Xeon 6975P-C).", "PBEsol Fermi sheets at 295 K, for the sum over their triangles, in our DFT code (12 atoms): 149 s on 16 vCPUs (Intel Xeon).", "LAK Fermi sheets at 295 K, for the sum over their triangles, in our DFT code (12 atoms): 194 s on 16 vCPUs (Intel Xeon).", "r²SCAN with spin–orbit coupling Fermi sheets at 295 K, for the sum over their triangles, in our DFT code (12 atoms): 669 s on 16 vCPUs (Intel Xeon)."]}